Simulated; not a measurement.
{"formula": "BaAgAs", "space_group": "P-6m2", "property": "Bader charges", "method": {"name": "r²SCAN+rVV10, with Bader's analysis of the density", "program": "our DFT code", "known_error": "In our tests on over 100 crystals, our DFT code's and VASP's mean charges of an element differed by 0.01 e in the median, and by about 0.3 e at most, in perchlorates, where our DFT code's match a calculation with all the electrons."}, "notes": ["A Bader charge is not an oxidation state: in a salt it's usually smaller, and in an alloy it also counts how the atoms share the space.", "Our own script averages the atoms' charges, and gives any maximum of the density on a bond between two like atoms of a non-metal or metalloid to those atoms.", "Electrons between the atoms, as in an electride, count as an atom's unless the density has a maximum there."], "caution": "The crystal's structure or ground state is in some doubt; see the notes after the results.", "structure": {"cell": {"a": 4.564, "c": 4.563}, "sites": [["Ba", "1a", 0, 0, 0], ["Ag", "1d", "1/3", "2/3", 0.5], ["As", "1f", "2/3", "1/3", 0.5]], "relaxed_in": "r²SCAN+rVV10", "starting_structure": "a calculated one from the Alexandria database"}, "values": {"mean_charges_e": {"Ba": 1.33, "Ag": -0.24, "As": -1.09}, "mean_basin_volumes_Å3": {"Ba": 27.2, "Ag": 24.6, "As": 30.5}}, "ground_state": {"method": "r²SCAN+rVV10", "program": "our DFT code", "energy_above_hull_meV_per_atom": 26, "magnetic_order": "none"}, "notes_on_the_results": {"notes": ["The remaining notes are on the crystal's structure and ground state.", "The crystal lies 26 meV per atom above another structure of this formula, a measured one (COD 7209304) in space group P6_3/mmc.", "The ground state's bands, in r²SCAN+rVV10, touch or overlap only slightly, and that functional can close a real gap."]}, "run_times": {"this_property": ["Our DFT code, r²SCAN+rVV10 single point with Bader charges (3 atoms, 15×15×15 k-mesh): 34 s on 4 vCPUs (Intel Xeon)."]}}